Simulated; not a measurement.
{"formula": "LiNpSeS", "space_group": "R3m", "property": "refractive index and optical absorption", "method": {"name": "r²SCAN by independent particles, moved to HSE06's gap, without excitons, local fields, phonons or spin–orbit coupling", "program": "dft", "known_error": "We have no test on magnets, and in our tests on 54 other crystals with direct gaps over 1.2 eV, it missed the refractive index measured below the gap by 3% on average."}, "notes": ["Spin–orbit coupling, which is left out, splits a partly filled f shell, and may change the gap and this spectrum markedly.", "The onsets share the error of HSE06's gap. We have no test on such magnets, and in our tests on four magnetic dioxides of actinides HSE06 missed the measured gap by 0.3 eV on average.", "Coordinates of k are in the reciprocal axes of the conventional cell.", "The remaining notes are on the crystal's structure and ground state.", "A partly filled 5f shell has several states in r²SCAN, and a calculation can end in one that is up to 0.1 eV per atom above the lowest, with another gap and another ranking of the magnetic orders.", "The ground state's moments on neptunium are the spins alone, without the orbital moments that spin–orbit coupling brings. The real moments on neptunium, and their order, may be quite different, or they may vanish.", "r²SCAN puts the filled 5f levels of neptunium too high and the empty ones too low, so the real gap may be much wider than r²SCAN's.", "r²SCAN can choose the wrong magnetic order, or give one to a crystal that really has none."], "caution": "Some of these results are doubtful; see the notes after them.", "structure": {"cell": {"a": 4.111, "c": 19.055}, "sites": [["Li", "3a", 0, 0, 0], ["Np", "3a", 0, 0, 0.497], ["Se", "3a", 0, 0, 0.2554], ["S", "3a", 0, 0, 0.7516]], "relaxed_in": "r²SCAN", "starting_structure": "a calculated one from the Alexandria database"}, "values": {"refractive_index_at_long_wavelengths": 2.73, "electronic_permittivity": 7.45, "refractive_index_at_589_nm": 2.5, "refractive_index_at_589_nm_by_polarisation": {"across c": 2.59, "along c": 2.49}, "birefringence_at_long_wavelengths": 0.64, "birefringence_at_589_nm": 0.414, "abbe_number": null, "onset_of_direct_absorption_at_1_per_μm_eV": 1.42, "onset_above_band_gap_eV": 0.33, "onset_of_direct_absorption_at_10_per_μm_eV": 1.6, "direct_absorption_at_589_nm_per_μm": 25, "efficiency_of_an_ideal_solar_cell_0.5_μm_thick_by_direct_absorption_percent": 23.2}, "ground_state": {"method": "r²SCAN", "program": "dft", "energy_above_hull_meV_per_atom": 32, "magnetic_order": "ferromagnetic"}, "notes_on_the_results": {"notes": ["Every transition is moved up by 0.83 eV, which makes the least direct gap 1.42 eV, as in HSE06. The band gap in HSE06 is 1.09 eV, and without phonons nothing is absorbed between the two.", "The transition across r²SCAN's least direct gap, at the zone-boundary point k = (0, 0.5, 1), is allowed: its Kane energy 2|p|²/m is 1.17 eV, as a mean over polarisations (1.7 across c and 0.02 along c).", "Some polarisation reaches 1 per μm at 1.42 eV, and at 1.53 eV all of them do, a spread of 0.11 eV. By axis, it is first reached at 1.42 eV across c and 1.53 eV along c.", "Up to 8 eV, the mean ε₂, smoothed by 0.1 eV, has peaks of 5.8 at 2.0 eV, 6.8 at 4.7 eV and 6.4 at 5.4 eV.", "Light of 589 nm lies above the direct gap, so the index there is the real part of a complex one, which we haven't tested and which can change fast with the wavelength. The mean index doesn't rise from 656 nm to 486, where it is 3.06 and 2.42, so it has no Abbe number.", "Sunlight (AM1.5G) offers 44.4 mA/cm² above the band gap of 1.09 eV, of which a film 500 nm thick on a mirror, with no reflection at its front, absorbs 31.9 by direct transitions. With only the radiative loss of a perfect absorber with that gap, a film's efficiency would be 23.2%. With so indirect a gap a real film also absorbs with a phonon's help, as silicon does, and could be far more efficient. That is as uncertain as the absorption near the edge.", "The shift exceeds the gap that it corrects, so the strength of the absorption near the edge is uncertain. Where that absorption is strong, the index is uncertain too, even at long wavelengths. In a magnet one shift for all transitions is crude, and those within an ion's own shell, which colour many such crystals, are missing. Its magnetic order, with its orbitals, has less symmetry than the given structure, and so adds to any difference between polarisations. Domains, or warmth, would average that part out. With Np, spin–orbit coupling could lower the edge by anything from almost nothing to about 1.2 eV, and no value from this spectrum is corrected for that. If p, d or f levels of Np form a band edge, spin–orbit coupling mixes them, which can shrink the spread between polarisations. r²SCAN misplaces the f levels of Np, so the transitions from or to them are unreliable.", "The order of its spins splits polarisations that the given structure makes alike, so the spread of the onsets is unsure, and the birefringence may owe something to that order.", "The remaining notes are on the crystal's structure and ground state.", "A distortion to a lower symmetry strains the crystal by up to 0.3% and shifts atoms by up to 0.01 Å, which is averaged out in the structure that is given."]}, "run_times": {"this_property": ["HSE06 single point with band energies, 2 runs (4 atoms, 75 k-points, bands at 7 k-points, spin-polarised): 88 s to 5.7 min each on 16 vCPUs.", "PBEsol+U single point, 2 runs (4 atoms, 30 k-points, spin-polarised): 12 to 19 s each on 4 vCPUs (Intel Xeon).", "PBEsol+U search for the lowest filling of the orbitals (4 atoms, 30 k-points, spin-polarised, light settings): 61 s on 4 vCPUs (Intel Xeon).", "r²SCAN single point with independent-particle optics, 2 runs (4 atoms, 405 k-points, spin-polarised): 4.3 min (1 k-point for the optics, 19 empty bands) and 18 min (30 empty bands, k·p interpolation between the k-points) on 4 vCPUs (Intel Xeon).", "Together these used 3.5 vCPU-hours."]}}